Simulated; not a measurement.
{"formula": "LiSr2CoN2", "space_group": "P4_2/mnm", "property": "magnetocrystalline anisotropy and orbital moments", "method": {"name": "r²SCAN with spin–orbit coupling, by second variation with a local stand-in for r²SCAN's exchange–correlation kernel in the spins' response", "program": "dft", "known_error": "Our tests hardly cover such a crystal, and so don't give its error."}, "notes": ["Orbital moments are means over a site's atoms, within atomic spheres, in second variation, and positive where parallel to the atom's spin.", "The anisotropy field is 2K/M, the magnetic hardness is √(K/μ₀M²), and the bound on the energy product is for a coercivity as large as that field.", "The finest k-mesh has 512 points, with 122 empty bands and a smearing of 0.05 eV.", "The anisotropy is for 0 K, and includes the dipolar energy. We haven't tested the orbital moments against measurements.", "The remaining notes are on the crystal's structure and ground state.", "r²SCAN can choose the wrong magnetic order, or give one to a crystal that really has none."], "caution": "Some of these results are doubtful; see the notes after them.", "values": {"anisotropy_constant_MJ_per_m3": 0.31, "anisotropy_energy_meV_per_magnetic_atom": 0.2, "easy_axis": "c", "direction_is_clear_of_the_known_error": null, "anisotropy_field_T": 3.5, "magnetic_hardness_parameter": 2.82, "bound_on_the_energy_product_kJ_per_m3": 10, "spin_magnetisation_T": 0.22, "orbital_moments_μB": {"spins along c": {"Co": 0.06, "N": 0.002}, "spins along a": {"Co": 0.042, "N": 0.0}}}, "structure": {"cell": {"a": 5.381, "c": 7.329}, "sites": [["Li", "2a", 0, 0, 0], ["Sr", "4d", 0, 0.5, 0.25], ["Co", "2b", 0, 0, 0.5], ["N", "4f", 0.2644, 0.2644, 0]], "relaxed_in": "r²SCAN", "starting_structure": "a calculated one from the Materials Project"}, "ground_state": {"method": "r²SCAN", "program": "dft", "energy_above_hull_meV_per_atom": 0, "magnetic_order": "ferromagnetic"}, "notes_on_the_results": {"notes": ["These values may be far off, even in sign, since it is an insulator whose Co has 4 of one spin's d orbitals, and 2 of the other's, over 80% full.", "Spin–orbit coupling is added to the collinear state by second variation. In r²SCAN the spin moments within atomic spheres are Co 1.58, N 0.14 μB. Without spin–orbit coupling, and on a rough k-mesh, the gap is about 0.5 eV.", "The easy axis comes out as c. Spins at right angles to it, along a, cost 0.202 meV per magnetic atom more, so K = 0.306 MJ/m³. In our tests on insulators semilocal functionals have missed by as much as this K, so which direction is easiest is in some doubt.", "In meV per magnetic atom, the energy along a less that along c is made of +0.210 from spin–orbit coupling in second variation and −0.008 from the dipolar fields of every atom's moment, an anion's too (without a sample's shape). Half the change in each element's spin–orbit energy is Li +0.000, Sr −0.033, Co +0.232, N +0.013. That splits what two elements cause together equally between them, and would add up to the first part if second order were exact.", "The remaining notes are on the crystal's structure and ground state.", "Without a U, the gap in r²SCAN of a compound with moments on an open d shell can be several times too narrow."]}, "run_times": {"this_property": ["r²SCAN single point with force-theorem magnetic anisotropy (12 atoms, 64 k-points, spin-polarised): 40 s on 4 vCPUs (AMD EPYC).", "r²SCAN single point with force-theorem magnetic anisotropy (12 atoms, 64 k-points, 512-point k-mesh for the non-self-consistent bands, spin-polarised): 34 s on 16 vCPUs (AMD EPYC).", "pymatgen, Ewald sums of magnetic dipoles: 1 s on 4 vCPUs (AMD EPYC).", "Together these used 12 vCPU-minutes."]}}